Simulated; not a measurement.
{"formula": "FeNbN", "space_group": "P4/nmm", "property": "electric field gradients and quadrupole couplings", "method": {"name": "r²SCAN", "program": "dft", "known_error": "In our tests on 74 crystals, none a known magnet or with a U, 83 quadrupole couplings lay typically 10% from the measured ones, but small ones can be far off, and in four salts with nearly degenerate d orbitals Fe's Mössbauer splittings were mostly 1.6 to 3 times too large."}, "notes": ["The gradients are for atoms at rest. Vzz is the tensor's principal value of largest size. A coupling is the size of eQVzz/h, for the isotope's tabulated quadrupole moment Q (Stone, IAEA, INDC(NDS)-0833, 2021).", "The gradients are those of the magnetic state, whose order, uneven filling of the orbitals or slight distortion can give a site a gradient or an asymmetry that the structure's symmetry forbids. Where it makes a site's atoms differ, the largest is given. An NQR line leaves out the hyperfine field of that order, which would split it.", "The remaining notes are on the crystal's structure and ground state.", "r²SCAN can give a metal moments that are too large, or that the real one lacks, and can choose the wrong order.", "r²SCAN puts the magnetic metals Cr, Fe and Co too low in energy beside many of their compounds, so this crystal's energy above the hull may be too high."], "caution": "Some of these results are doubtful; see the notes after them.", "structure": {"origin_choice": 2, "cell": {"a": 3.03, "c": 7.279}, "sites": [["Fe", "2c", 0.25, 0.25, 0.0849], ["Nb", "2c", 0.25, 0.25, 0.6794], ["N", "2c", 0.25, 0.25, 0.3659]], "relaxed_in": "r²SCAN", "starting_structure": "a calculated one from the Alexandria database"}, "values": {"sites": {"Fe": {"Vzz_1e21_V_per_m2": 0.49, "asymmetry": 0.0}, "Nb": {"Vzz_1e21_V_per_m2": 6.46, "asymmetry": 0.0, "Vzz_axis": "along c (towards a neighbouring N)", "isotope": "93Nb", "quadrupole_coupling_size_MHz": 50.0, "highest_NQR_line_MHz": 8.33}, "N": {"Vzz_1e21_V_per_m2": 1.5, "asymmetry": 0.0, "isotope": "14N", "quadrupole_coupling_size_MHz": 0.742, "highest_NQR_line_MHz": 0.557}}}, "ground_state": {"method": "r²SCAN", "program": "dft", "energy_above_hull_meV_per_atom": 70, "magnetic_order": "ferromagnetic"}, "notes_on_the_results": {"notes": ["By Löwdin's projections, Nb's d orbitals hold 3.99 electrons, and dxy + dx²−y² − (dxz + dyz)/2 − dz² is −0.09, with z along the axis of Vzz. These counts move charge from anions to cations, so they compare only between sites with like neighbours, and to about 0.03 electron. A positive imbalance makes Vzz more positive, but uneven p orbitals, which aren't counted, often outweigh it.", "At Fe and N, a coarser mesh of k-points may change the gradient by up to a quarter, or by 0.04 × 10²¹ V/m² where it is small."]}, "run_times": {"this_property": ["r²SCAN single point with electric field gradients, 2 runs (6 atoms, spin-polarised): 17 s (2,700 k-points) and 39 s (5,776 k-points) on 16 vCPUs (Intel Xeon).", "r²SCAN single point (6 atoms, 1,296 k-points, spin-polarised): 41 s on 4 vCPUs (AMD EPYC).", "Together these used 18 vCPU-minutes."]}}